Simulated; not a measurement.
{"material": "amorphous Si₀.₈Zn₀.₂O₁.₈ on monolayer WSe₂", "family": "amorphous insulators on monolayer channels", "design": {"channel": "WSe2", "host": "Si", "guest": "Zn", "share": 0.2, "nitrogen": 0}, "what": "one periodic stack of amorphous Si₀.₈Zn₀.₂O₁.₈ and monolayer WSe₂, with two interfaces", "formula": "W12Zn10H8O94Se24Si40", "method": "A stack is periodic, with one perfect trigonal prismatic sheet of 12 formula units between the two faces of a film of the insulator. The film was melted and quenched alone by the learned potential PET-MAD, with every mass set to 25 u, and four hydrogens on each face, which extra anions balance (two H₂O in an oxide). Restraints kept it within 21 Å, the anions apart, and each hydrogen on an anion near its face. That potential, with D3's dispersion, laid the sheet on the film and set the stack's height. Then r²SCAN+rVV10 relaxed its atoms for up to about eight steps at Γ, and r²SCAN at one other k-point lined up the sheet and the film's middle by the potentials at their atoms. The insulator's edges are medians over 6 cells of the glass alone, which PET-MAD quenched and r²SCAN relaxed. They are from PBE0 with 1/ε∞ of exact exchange, in one snapshot of PET-MAD's zero-point and 300 K vibrations. The sheet is cut from the 2H crystal, as r²SCAN+rVV10 relaxes that. Its edges are the free sheet's in HSE06, each moved as spin–orbit coupling moves r²SCAN's. The code is our DFT code, but for the crystal, the spin–orbit shifts and the glass's ε∞, which are VASP's.", "check_against_measurements": {"summary": "This method failed its check, against 20 barriers for holes by photoemission on MoS₂ and WS₂ of one or more layers. A change of insulator was 1.31 eV off (root mean square), where 0.5 was allowed and predicting no change gives 1.28. The values were 1.0 eV off, and the worst, one each of TiO₂ and ZnO, 2.5 eV. Three changes of channel on silica were 0.95 eV off, against 0.57. Six conduction edges by internal photoemission were from 0.4 eV too low to 1.4 eV too high. These figures are from before hydrogen was tethered to the anions in the melt. The channel's gap, which the barrier for electrons subtracts, is unchecked, as are the density, the permittivity and the bonds.", "properties": {}}, "caveats": ["The barriers rest on the dipoles of the film's faces, which the potential and the assumed amount of hydrogen set, and the standard errors leave that out. The potential feels no long-range field, and nothing keeps a film unpolarised. So a stack's barriers are for the film's middle, between faces whose own can differ by 2 eV. An insulator that is grown on a sheet may meet it quite differently, and its screening of the sheet's gap isn't included.", "A stack has a gap if r²SCAN gives it over 0.3 eV at its one k-point. The others are averaged in, and the mean is unsound if they are the majority.", "By our own rule, a cell is partly crystallised if its cations' strongest Bragg peak is over half a perfect crystal's. Glassy ones have 0.15 to 0.4 of it, and some lie between.", "The hybrid's gaps of these glasses can miss those of real films by about 2 eV either way. Silica's is 9.9 eV against a measured 8.9 (Afanas'ev and Stesmans, 2000).", "The quick quench leaves defects in some films, such as molecules of water, or silicon with under four anions."], "against_photoemission": "This very pair wasn't compared. In the check's SiO₂ on multilayer WSe₂, the insulator's conduction edge over the channel's valence edge is 0.41 eV below one group's measured value. This design may miss by another amount.", "this_stack": {"electron_barrier_ev": 1.507, "hole_barrier_ev": 5.013, "r2scan_gap_at_one_k_point_ev": 2.288}, "mean_of_all_stacks": {"electron_barrier_ev": 1.628, "hole_barrier_ev": 4.891, "percent_with_a_gap": 100.0}, "partly_crystallised": false, "strongest_bragg_peak_of_the_cations": 0.19, "closest_pair_across_without_hydrogen": {"atoms": "Se–O", "angstrom": 2.9}, "hydrogens_on_no_anion": 0, "oxygens_with_two_or_more_hydrogens": 1, "silicons_with_under_four_anions": 0, "quench_ps": 14.1, "structure_from_learned_potential": {"lattice_angstrom": [[11.424, 0.0, 0.0], [-5.712, 9.894, 0.0], [0.0, 0.0, 28.639]], "sites_fractional": [["W", 0.164, 0.6667, 0.0648], ["Se", 0.8305, 0.3337, 0.0058], ["Se", 0.8311, 0.3334, 0.1226], ["W", 0.3323, 0.0002, 0.0645], ["Se", 0.9978, 0.666, 0.0064], ["Se", 0.9971, 0.6666, 0.123], ["W", 0.1646, 0.1672, 0.0645], ["Se", 0.8312, 0.8332, 0.0061], ["Se", 0.8304, 0.8334, 0.1217], ["W", 0.331, 0.4998, 0.0648], ["Se", 0.9988, 0.1677, 0.0061], ["Se", 0.9972, 0.1687, 0.1213], ["W", 0.498, 0.8341, 0.0645], ["Se", 0.1652, 0.5011, 0.0066], ["Se", 0.164, 0.4998, 0.1227], ["W", 0.4989, 0.3332, 0.0651], ["Se", 0.1648, 0.0, 0.0066], ["Se", 0.1643, 0.9996, 0.122], ["W", 0.6644, 0.6661, 0.0643], ["Se", 0.3324, 0.3326, 0.0075], ["Se", 0.3309, 0.3333, 0.1229], ["W", 0.831, 0.0006, 0.064], ["Se", 0.4973, 0.6662, 0.0068], ["Se", 0.4982, 0.6671, 0.1225], ["W", 0.6645, 0.1671, 0.0643], ["Se", 0.3309, 0.8331, 0.0065], ["Se", 0.3315, 0.8334, 0.1227], ["W", 0.8309, 0.4998, 0.0646], ["Se", 0.4981, 0.1672, 0.0062], ["Se", 0.4986, 0.1664, 0.1229], ["W", 0.9972, 0.8322, 0.0643], ["Se", 0.6644, 0.4993, 0.0065], ["Se", 0.665, 0.5009, 0.1229], ["W", 0.9973, 0.3348, 0.0639], ["Se", 0.6644, 0.0004, 0.0061], ["Se", 0.6654, 0.0007, 0.1224], ["Si", 0.4636, 0.2032, 0.5819], ["O", 0.0042, 0.4879, 0.4517], ["Si", 0.7356, 0.2436, 0.3441], ["O", 0.949, 0.2371, 0.4627], ["O", 0.2444, 0.1514, 0.7842], ["Si", 0.7792, 0.0128, 0.8101], ["O", 0.6026, 0.6194, 0.8161], ["O", 0.9367, 0.1051, 0.3858], ["O", 0.979, 0.0257, 0.2071], ["O", 0.1236, 0.9099, 0.7405], ["O", 0.1674, 0.7201, 0.7731], ["Si", 0.948, 0.7331, 0.5614], ["O", 0.7301, 0.624, 0.3574], ["Si", 0.6784, 0.9641, 0.7099], ["O", 0.353, 0.8606, 0.5167], ["O", 0.5345, 0.7041, 0.89], ["O", 0.8772, 0.5906, 0.4232], ["Si", 0.9781, 0.3057, 0.8232], ["O", 0.3828, 0.5974, 0.6524], ["Zn", 0.1483, 0.8153, 0.374], ["Si", 0.7006, 0.6645, 0.6226], ["O", 0.3749, 0.4888, 0.5666], ["O", 0.056, 0.8379, 0.5955], ["O", 0.3116, 0.1211, 0.6099], ["Zn", 0.5495, 0.6022, 0.3596], ["Si", 0.9181, 0.0828, 0.6305], ["O", 0.5402, 0.8186, 0.6989], ["Zn", 0.7553, 0.6601, 0.2879], ["O", 0.6268, 0.2276, 0.8832], ["O", 0.4626, 0.0044, 0.4432], ["Si", 0.1264, 0.5332, 0.3238], ["O", 0.5933, 0.9347, 0.5587], ["Si", 0.1225, 0.7684, 0.7279], ["O", 0.961, 0.0626, 0.2957], ["O", 0.2211, 0.1833, 0.3159], ["O", 0.4832, 0.8493, 0.3813], ["O", 0.2572, 0.0174, 0.4848], ["O", 0.207, 0.4514, 0.4579], ["O", 0.0707, 0.3513, 0.8701], ["Si", 0.679, 0.3258, 0.6635], ["O", 0.4981, 0.78, 0.8049], ["O", 0.618, 0.0623, 0.7211], ["Si", 0.63, 0.8413, 0.2926], ["O", 0.7979, 0.2882, 0.6711], ["O", 0.7959, 0.6538, 0.5827], ["Zn", 0.1932, 0.1324, 0.474], ["O", 0.4253, 0.4434, 0.4805], ["O", 0.848, 0.3217, 0.833], ["Si", 0.403, 0.4848, 0.621], ["O", 0.7339, 0.9099, 0.2481], ["O", 0.0498, 0.5287, 0.2763], ["O", 0.2834, 0.3754, 0.8279], ["O", 0.2846, 0.6531, 0.3277], ["O", 0.6784, 0.0618, 0.831], ["Zn", 0.3181, 0.7253, 0.7949], ["O", 0.9654, 0.663, 0.715], ["O", 0.9639, 0.4668, 0.6127], ["O", 0.7472, 0.8807, 0.8411], ["Si", 0.0552, 0.3912, 0.4766], ["Si", 0.6889, 0.2084, 0.8348], ["O", 0.3868, 0.0441, 0.7495], ["O", 0.2003, 0.7949, 0.441], ["Si", 0.7008, 0.8849, 0.5662], ["O", 0.7956, 0.0148, 0.6699], ["Si", 0.8634, 0.0714, 0.3353], ["O", 0.7115, 0.3284, 0.3058], ["O", 0.5278, 0.5958, 0.7263], ["O", 0.3009, 0.891, 0.3365], ["O", 0.9922, 0.6216, 0.5406], ["O", 0.7764, 0.7477, 0.4374], ["Si", 0.8722, 0.0912, 0.4376], ["O", 0.1106, 0.3927, 0.3399], ["Si", 0.0591, 0.5338, 0.567], ["Zn", 0.8676, 0.4657, 0.2744], ["Si", 0.3861, 0.8154, 0.3338], ["Zn", 0.2866, 0.7139, 0.6367], ["Si", 0.233, 0.4392, 0.8677], ["O", 0.4879, 0.0984, 0.5524], ["O", 0.2982, 0.5974, 0.7343], ["Si", 0.3046, 0.3124, 0.7805], ["Si", 0.1614, 0.4412, 0.7352], ["O", 0.2648, 0.137, 0.695], ["O", 0.4619, 0.3188, 0.5512], ["Zn", 0.2234, 0.906, 0.6236], ["O", 0.7085, 0.0252, 0.4331], ["Si", 0.318, 0.9246, 0.4707], ["O", 0.5921, 0.2733, 0.6166], ["O", 0.7825, 0.7159, 0.6721], ["O", 0.2971, 0.3344, 0.6402], ["Si", 0.3612, 0.37, 0.5306], ["O", 0.9644, 0.24, 0.625], ["O", 0.9048, 0.8173, 0.2651], ["O", 0.9376, 0.7943, 0.5094], ["O", 0.0468, 0.581, 0.3644], ["Si", 0.8462, 0.7035, 0.3961], ["O", 0.0635, 0.0888, 0.6397], ["Si", 0.5828, 0.5396, 0.7677], ["Si", 0.9329, 0.4922, 0.4029], ["O", 0.5888, 0.6837, 0.2982], ["O", 0.5582, 0.5236, 0.63], ["Si", 0.2277, 0.1722, 0.6449], ["Si", 0.3203, 0.4154, 0.4383], ["O", 0.0699, 0.4233, 0.6901], ["Si", 0.8122, 0.6118, 0.7023], ["O", 0.2116, 0.7926, 0.6804], ["Si", 0.547, 0.1431, 0.7417], ["O", 0.3909, 0.4927, 0.3903], ["O", 0.8226, 0.3437, 0.3882], ["O", 0.069, 0.4087, 0.7816], ["O", 0.919, 0.9987, 0.4678], ["O", 0.2283, 0.3449, 0.7383], ["O", 0.6066, 0.1173, 0.3689], ["Si", 0.5662, 0.9972, 0.4068], ["O", 0.7572, 0.4868, 0.6664], ["Si", 0.5946, 0.7484, 0.8359], ["O", 0.7185, 0.8208, 0.5181], ["O", 0.7257, 0.5618, 0.7504], ["Si", 0.2526, 0.0578, 0.7428], ["O", 0.8258, 0.184, 0.3211], ["O", 0.6103, 0.2204, 0.7904], ["O", 0.7491, 0.5239, 0.2464], ["Zn", 0.0402, 0.6829, 0.4741], ["O", 0.9886, 0.8224, 0.3795], ["Si", 0.8931, 0.9454, 0.2536], ["Si", 0.4549, 0.9429, 0.5591], ["O", 0.2095, 0.6259, 0.5816], ["O", 0.2351, 0.2569, 0.4214], ["O", 0.571, 0.2594, 0.7052], ["O", 0.2103, 0.2493, 0.5246], ["Si", 0.9499, 0.3565, 0.6506], ["O", 0.0401, 0.4168, 0.5309], ["Si", 0.837, 0.8398, 0.4834], ["O", 0.2744, 0.5977, 0.8563], ["O", 0.8502, 0.0045, 0.5823], ["O", 0.3866, 0.8976, 0.6101], ["O", 0.499, 0.86, 0.2913], ["O", 0.7278, 0.9234, 0.3376], ["Zn", 0.2059, 0.3121, 0.3588], ["O", 0.652, 0.7697, 0.6064], ["O", 0.9299, 0.1472, 0.8126], ["O", 0.7535, 0.9593, 0.7569], ["Si", 0.4434, 0.6581, 0.7051], ["O", 0.4666, 0.3829, 0.7734], ["O", 0.3015, 0.4401, 0.917], ["H", 0.2558, 0.1279, 0.3281], ["H", 0.1266, 0.1227, 0.3057], ["H", 0.6654, 0.4407, 0.2519], ["H", 0.0403, 0.996, 0.1971], ["H", 0.3545, 0.658, 0.8746], ["H", 0.396, 0.5083, 0.9191], ["H", 0.5876, 0.7663, 0.9143], ["H", 0.5334, 0.2036, 0.8825]]}, "structure_after_r2scan": {"lattice_angstrom": [[11.424, 0.0, 0.0], [-5.712, 9.894, 0.0], [0.0, 0.0, 28.639]], "sites_fractional": [["W", 0.142, 0.6454, 0.0642], ["Se", 0.8082, 0.3124, 0.0055], ["Se", 0.8089, 0.3121, 0.1224], ["W", 0.3095, 0.9782, 0.0641], ["Se", 0.9751, 0.6448, 0.0058], ["Se", 0.9751, 0.6449, 0.1227], ["W", 0.1411, 0.1451, 0.0645], ["Se", 0.8081, 0.8114, 0.0058], ["Se", 0.8083, 0.812, 0.1225], ["W", 0.308, 0.4777, 0.0645], ["Se", 0.9757, 0.1457, 0.0055], ["Se", 0.9743, 0.1477, 0.1217], ["W", 0.4755, 0.8122, 0.0643], ["Se", 0.1428, 0.4795, 0.0058], ["Se", 0.1412, 0.4784, 0.1225], ["W", 0.4755, 0.3116, 0.0648], ["Se", 0.1419, 0.9784, 0.0061], ["Se", 0.1426, 0.9778, 0.1218], ["W", 0.6422, 0.6448, 0.0645], ["Se", 0.3087, 0.3103, 0.0069], ["Se", 0.3079, 0.3112, 0.1231], ["W", 0.8088, 0.979, 0.064], ["Se", 0.4752, 0.6446, 0.0066], ["Se", 0.4752, 0.6451, 0.1227], ["W", 0.6424, 0.1453, 0.064], ["Se", 0.3089, 0.8117, 0.0058], ["Se", 0.3089, 0.8117, 0.1227], ["W", 0.8084, 0.4786, 0.0642], ["Se", 0.4756, 0.1456, 0.006], ["Se", 0.476, 0.1445, 0.1227], ["W", 0.9745, 0.8109, 0.0641], ["Se", 0.6412, 0.478, 0.0061], ["Se", 0.6423, 0.4786, 0.123], ["W", 0.9752, 0.313, 0.0635], ["Se", 0.6419, 0.9784, 0.0057], ["Se", 0.6426, 0.9788, 0.1226], ["Si", 0.4693, 0.2087, 0.5834], ["O", 0.0145, 0.495, 0.4498], ["Si", 0.7392, 0.2498, 0.3436], ["O", 0.9577, 0.2438, 0.4611], ["O", 0.2485, 0.1586, 0.7834], ["Si", 0.7882, 0.0199, 0.8094], ["O", 0.6079, 0.6252, 0.8158], ["O", 0.9452, 0.1118, 0.3839], ["O", 0.9874, 0.0191, 0.2075], ["O", 0.1276, 0.9161, 0.7397], ["O", 0.1767, 0.7291, 0.7723], ["Si", 0.9528, 0.7398, 0.5606], ["O", 0.7378, 0.626, 0.3576], ["Si", 0.6838, 0.9729, 0.7097], ["O", 0.3599, 0.8664, 0.5167], ["O", 0.5392, 0.7161, 0.8886], ["O", 0.8823, 0.5957, 0.4245], ["Si", 0.9834, 0.3138, 0.8216], ["O", 0.3893, 0.6054, 0.6523], ["Zn", 0.1524, 0.818, 0.3728], ["Si", 0.7066, 0.6708, 0.6223], ["O", 0.383, 0.4975, 0.5666], ["O", 0.0605, 0.8444, 0.5949], ["O", 0.3153, 0.1263, 0.6098], ["Zn", 0.5559, 0.6037, 0.3597], ["Si", 0.9223, 0.0901, 0.6297], ["O", 0.5458, 0.8276, 0.6982], ["Zn", 0.7602, 0.66, 0.2878], ["O", 0.6485, 0.237, 0.8866], ["O", 0.4697, 0.0099, 0.4433], ["Si", 0.1298, 0.5356, 0.3265], ["O", 0.5992, 0.9423, 0.5591], ["Si", 0.1284, 0.7754, 0.7275], ["O", 0.9628, 0.0688, 0.2938], ["O", 0.2185, 0.1871, 0.3196], ["O", 0.489, 0.8554, 0.3809], ["O", 0.2626, 0.0206, 0.4848], ["O", 0.2163, 0.4567, 0.4604], ["O", 0.0749, 0.3619, 0.8685], ["Si", 0.6857, 0.3323, 0.6655], ["O", 0.5053, 0.7852, 0.8028], ["O", 0.6235, 0.0708, 0.7219], ["Si", 0.6347, 0.8409, 0.2921], ["O", 0.8065, 0.2971, 0.6722], ["O", 0.8008, 0.6595, 0.5821], ["Zn", 0.2025, 0.1395, 0.4767], ["O", 0.4318, 0.4427, 0.4814], ["O", 0.851, 0.3273, 0.8289], ["Si", 0.4093, 0.4926, 0.6211], ["O", 0.7386, 0.9077, 0.2479], ["O", 0.0556, 0.5224, 0.2777], ["O", 0.2866, 0.3847, 0.8263], ["O", 0.2886, 0.654, 0.3293], ["O", 0.6868, 0.0663, 0.8315], ["Zn", 0.3237, 0.7294, 0.7958], ["O", 0.9714, 0.6685, 0.7148], ["O", 0.9669, 0.4729, 0.6117], ["O", 0.7562, 0.8859, 0.839], ["Si", 0.0626, 0.3981, 0.4759], ["Si", 0.6944, 0.2114, 0.8364], ["O", 0.3895, 0.0497, 0.7473], ["O", 0.2076, 0.7995, 0.4406], ["Si", 0.7057, 0.891, 0.5657], ["O", 0.7994, 0.0235, 0.6688], ["Si", 0.8649, 0.0741, 0.3336], ["O", 0.7164, 0.3342, 0.3049], ["O", 0.5351, 0.6052, 0.726], ["O", 0.3051, 0.8922, 0.3354], ["O", 0.9983, 0.6294, 0.5398], ["O", 0.7793, 0.7517, 0.4372], ["Si", 0.8792, 0.098, 0.4361], ["O", 0.1075, 0.3991, 0.3495], ["Si", 0.0628, 0.5398, 0.5661], ["Zn", 0.8755, 0.4687, 0.2733], ["Si", 0.3908, 0.8167, 0.3336], ["Zn", 0.29, 0.7189, 0.6365], ["Si", 0.2375, 0.4467, 0.8675], ["O", 0.4932, 0.1052, 0.5528], ["O", 0.3042, 0.605, 0.7336], ["Si", 0.3093, 0.3199, 0.7798], ["Si", 0.1682, 0.449, 0.7339], ["O", 0.2676, 0.1439, 0.6944], ["O", 0.4724, 0.3286, 0.5539], ["Zn", 0.2277, 0.9118, 0.6229], ["O", 0.7163, 0.0335, 0.4311], ["Si", 0.3245, 0.9289, 0.4703], ["O", 0.5938, 0.2717, 0.6199], ["O", 0.79, 0.7233, 0.6716], ["O", 0.3028, 0.3418, 0.6398], ["Si", 0.3694, 0.3759, 0.532], ["O", 0.9681, 0.247, 0.6237], ["O", 0.9132, 0.8218, 0.2701], ["O", 0.9423, 0.8022, 0.509], ["O", 0.0484, 0.591, 0.3635], ["Si", 0.8515, 0.708, 0.3965], ["O", 0.0676, 0.0962, 0.6392], ["Si", 0.5882, 0.5465, 0.7673], ["Si", 0.9374, 0.4981, 0.4025], ["O", 0.595, 0.6842, 0.2985], ["O", 0.5642, 0.5305, 0.6306], ["Si", 0.2318, 0.1794, 0.6442], ["Si", 0.3295, 0.4226, 0.4388], ["O", 0.0789, 0.4321, 0.6882], ["Si", 0.8185, 0.6185, 0.702], ["O", 0.2158, 0.7988, 0.6795], ["Si", 0.5508, 0.149, 0.7436], ["O", 0.4037, 0.5064, 0.3934], ["O", 0.826, 0.35, 0.3877], ["O", 0.074, 0.4162, 0.7797], ["O", 0.9235, 0.0042, 0.4665], ["O", 0.2341, 0.352, 0.7368], ["O", 0.6094, 0.1237, 0.3683], ["Si", 0.5715, 0.0035, 0.4058], ["O", 0.7629, 0.4938, 0.6657], ["Si", 0.6018, 0.7559, 0.8351], ["O", 0.7226, 0.8277, 0.5174], ["O", 0.731, 0.5682, 0.7498], ["Si", 0.256, 0.0647, 0.7421], ["O", 0.8283, 0.188, 0.3212], ["O", 0.6025, 0.2146, 0.7945], ["O", 0.7637, 0.5322, 0.2447], ["Zn", 0.0452, 0.6899, 0.4728], ["O", 0.9955, 0.8286, 0.3819], ["Si", 0.8986, 0.9453, 0.2536], ["Si", 0.4603, 0.9496, 0.5592], ["O", 0.2134, 0.6303, 0.5814], ["O", 0.2402, 0.2617, 0.4236], ["O", 0.5841, 0.2727, 0.7091], ["O", 0.219, 0.2525, 0.5281], ["Si", 0.956, 0.3643, 0.6497], ["O", 0.0423, 0.4224, 0.53], ["Si", 0.8409, 0.8458, 0.4826], ["O", 0.2829, 0.6066, 0.8564], ["O", 0.8555, 0.0106, 0.5815], ["O", 0.3908, 0.9033, 0.61], ["O", 0.5025, 0.8583, 0.291], ["O", 0.7312, 0.9261, 0.3373], ["Zn", 0.1666, 0.2834, 0.3657], ["O", 0.6577, 0.7758, 0.6058], ["O", 0.9381, 0.1556, 0.8113], ["O", 0.7618, 0.9685, 0.7558], ["Si", 0.4502, 0.667, 0.705], ["O", 0.471, 0.39, 0.7724], ["O", 0.3015, 0.4402, 0.9166], ["H", 0.2552, 0.132, 0.3306], ["H", 0.1331, 0.1278, 0.3034], ["H", 0.6783, 0.4486, 0.2463], ["H", 0.0353, 0.976, 0.1955], ["H", 0.363, 0.6653, 0.8752], ["H", 0.3958, 0.5047, 0.9215], ["H", 0.5951, 0.7683, 0.9144], ["H", 0.5562, 0.187, 0.8967]]}, "definitions": "The barrier for holes is the channel's valence edge less the insulator's, and that for electrons is the insulator's conduction edge less the channel's. By our own rule, the glass's valence edge passes over one filled level for every 20 anions, which in oxides usually puts it 0.2 to 0.7 eV under the highest, and with nitrogen can put it further. Its conduction edge passes over up to as many empty levels that are spread over fewer than ten atoms.", "run_times": ["r²SCAN and HSE06 on the channel in our DFT code, 2 runs (3 to 12 atoms): 24 to 45 s each on 16 vCPUs (AMD EPYC, Intel Xeon).", "melt, quench and vibrations of the glass with PET-MAD, 6 runs (112 atoms): 1,899 to 2,480 s each on 4 vCPUs (AMD EPYC).", "r²SCAN relaxation of the glass in our DFT code, 6 runs (112 atoms): 128 to 332 s each on 16 vCPUs (AMD EPYC).", "levels of the glass in our DFT code, once with HSE06 and twice with dielectric-dependent PBE0, 6 runs (112 atoms): 210 to 525 s each on 16 vCPUs (AMD EPYC, Intel Xeon).", "melt and quench of the film with PET-MAD, 16 runs (152 atoms): 908 to 1,952 s each on 4 vCPUs (AMD EPYC, Intel Xeon).", "relaxation of the sheet on the film with PET-MAD and D3, 16 runs (188 atoms): 293 to 1,693 s each on 4 vCPUs (AMD EPYC, Intel Xeon).", "r²SCAN+rVV10 relaxation of the stack in our DFT code, 16 runs (188 atoms): 81 to 198 s each on 16 vCPUs (AMD EPYC, Intel Xeon)."]}